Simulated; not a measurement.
{"formula": "Na2Mn(SO4)2·4H2O", "space_group": "P2_1/c", "property": "Bader charges", "method": {"name": "r²SCAN+U (U = 1.7 eV on Mn), with Bader's analysis of the density", "program": "our DFT code", "known_error": "In our tests on over 100 crystals, our DFT code's and VASP's mean charges of an element differed by 0.01 e in the median, and by about 0.3 e at most, in perchlorates, where our DFT code's match a calculation with all the electrons."}, "notes": ["Sites are numbered by element in the order of the structure's list, and are given only where an element's atoms differ by 0.05 e or more.", "A Bader charge is not an oxidation state: in a salt it's usually smaller, and in an alloy it also counts how the atoms share the space.", "Our own script averages the atoms' charges, and gives any maximum of the density on a bond between two like atoms of a non-metal or metalloid to those atoms.", "The remaining notes are on the crystal's structure and ground state.", "In our tests on oxides of divalent Mn or Ni, the gap in r²SCAN with a U was mostly too narrow, by up to 1.8 eV.", "r²SCAN+U can choose the wrong magnetic order, or give one to a crystal that really has none."], "caution": "The crystal's structure or ground state is in some doubt; see the notes after the results.", "values": {"mean_charges_e": {"Na": 0.91, "Mn": 1.62, "H": 0.64, "S": 4.06, "O": -1.39}, "charges_of_unlike_sites_e": {"O1": -1.29, "O2": -1.27, "O3": -1.45, "O4": -1.45, "O5": -1.43, "O6": -1.44}, "mean_basin_volumes_Å3": {"Na": 8.8, "Mn": 10.2, "H": 1.7, "S": 3.6, "O": 17.0}}, "structure": {"cell": {"a": 5.479, "b": 8.338, "c": 11.187, "beta": 99.38}, "sites": [["Na", "4e", 0.1213, 0.0752, 0.3652], ["Mn", "2a", 0, 0, 0], ["H", "4e", 0.2439, 0.7173, 0.0142], ["H", "4e", 0.2212, 0.6426, 0.3363], ["H", "4e", 0.2375, 0.0448, 0.8112], ["H", "4e", 0.3366, 0.7066, 0.6386], ["S", "4e", 0.3806, 0.2089, 0.6364], ["O", "4e", 0.1261, 0.5421, 0.3281], ["O", "4e", 0.1862, 0.7216, 0.5789], ["O", "4e", 0.2148, 0.0833, 0.5785], ["O", "4e", 0.3259, 0.1353, 0.0743], ["O", "4e", 0.3556, 0.2242, 0.767], ["O", "4e", 0.3559, 0.6682, 0.8691]], "relaxed_in": "r²SCAN+U (U = 1.7 eV on Mn)", "starting_structure": "a measured one from the Crystallography Open Database"}, "ground_state": {"method": "r²SCAN+U", "program": "our DFT code", "energy_above_hull_meV_per_atom": 0, "magnetic_order": "ferromagnetic", "kind_of_order_is_decided_in_this_method": false}, "notes_on_the_results": {"notes": ["The remaining notes are on the crystal's structure and ground state.", "The magnetic order is undecided, since the lowest states are too close to rank with confidence.", "The gap depends on the order: in r²SCAN+U and on the same k-points, another state, with opposed spins and no net moment, has a gap that is 0.11 eV wider."]}, "run_times": {"this_property": ["Our DFT code, r²SCAN+U single point with Bader charges (50 atoms, 84 k-points, spin-polarised): 79 s on 16 vCPUs (AMD EPYC)."]}}